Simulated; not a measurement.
{"formula": "Ag5In2F12", "space_group": "C2/m", "property": "a calculation that gave no result", "of": {"calculation": "magnetocrystalline anisotropy", "settings": {"functional": "r2SCAN", "self-consistent": false}}, "method": {"name": "magnetocrystalline anisotropy, for the crystal as relaxed in r²SCAN", "program": "dft"}, "notes": ["The remaining notes are on the crystal's structure and ground state.", "r²SCAN can choose the wrong magnetic order, or give one to a crystal that really has none."], "caution": "The crystal's structure or ground state is in some doubt; see the notes after the results.", "structure": {"cell": {"a": 12.411, "b": 7.518, "c": 6.513, "beta": 119.65}, "sites": [["Ag", "2a", 0, 0, 0], ["Ag", "4i", 0.2681, 0, 0.5256], ["Ag", "4i", 0.3004, 0, 0.973], ["In", "4h", 0, 0.25, 0.5], ["F", "4i", 0.0927, 0, 0.6935], ["F", "4i", 0.494, 0, 0.6878], ["F", "8j", 0.0798, 0.1879, 0.2745], ["F", "8j", 0.1885, 0.3039, 0.726]], "relaxed_in": "r²SCAN", "starting_structure": "a calculated one from the Alexandria database"}, "ground_state": {"method": "r²SCAN", "program": "dft", "energy_above_hull_meV_per_atom": 57, "magnetic_order": "ferromagnetic", "kind_of_order_is_decided_in_this_method": false}, "notes_on_the_results": {"notes": ["The anisotropy is not settled, since second variation couldn't be solved, and self-consistent runs alone aren't made for an order of so low a symmetry. The finest k-mesh has 60 points, with a smearing of 0.05 eV.", "The remaining notes are on the crystal's structure and ground state.", "The magnetic order is undecided, since the lowest states are too close to rank with confidence.", "Without a U, the gap in r²SCAN of a compound with moments on an open d shell can be several times too narrow."]}, "run_times": {"this_calculation": ["r²SCAN single point with force-theorem magnetic anisotropy, stopped by an error (19 atoms, 60 k-points, spin-polarised): 60 s on 16 vCPUs (Intel Xeon).", "r²SCAN single point (19 atoms, 60 k-points, spin-polarised): 16 s on 16 vCPUs (AMD EPYC).", "pymatgen, Ewald sums of magnetic dipoles: 1 s on 4 vCPUs (AMD EPYC).", "Together these used 20 vCPU-minutes."]}}